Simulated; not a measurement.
{"formula": "Ti3Mn2Au", "space_group": "P4/mmm", "property": "Bader charges", "method": {"name": "r²SCAN, with Bader's analysis of the density", "program": "our DFT code", "known_error": "In our tests on over 100 crystals, our DFT code's and VASP's mean charges of an element differed by 0.01 e in the median, and by about 0.3 e at most, in perchlorates, where our DFT code's match a calculation with all the electrons."}, "notes": ["Sites are numbered by element in the order of the structure's list, and are given only where an element's atoms differ by 0.05 e or more.", "A Bader charge is not an oxidation state: in a salt it's usually smaller, and in an alloy it also counts how the atoms share the space.", "Our own script averages the atoms' charges, and gives any maximum of the density on a bond between two like atoms of a non-metal or metalloid to those atoms.", "Electrons between the atoms, as in an electride, count as an atom's unless the density has a maximum there.", "The values leave out spin–orbit coupling.", "The remaining notes are on the crystal's structure and ground state.", "r²SCAN can give a metal moments that are too large, or that the real one lacks, and can choose the wrong order."], "values": {"mean_charges_e": {"Ti": 1.11, "Mn": -1.0, "Au": -1.34}, "charges_of_unlike_sites_e": {"Ti1": 1.03, "Ti2": 1.16}, "mean_basin_volumes_Å3": {"Ti": 11.3, "Mn": 17.7, "Au": 23.2}}, "structure": {"cell": {"a": 3.036, "c": 10.021}, "sites": [["Ti", "1a", 0, 0, 0], ["Ti", "2g", 0, 0, 0.313], ["Mn", "2h", 0.5, 0.5, 0.1548], ["Au", "1d", 0.5, 0.5, 0.5]], "relaxed_in": "r²SCAN", "starting_structure": "a calculated one from the Open Quantum Materials Database"}, "ground_state": {"method": "r²SCAN", "program": "our DFT code", "energy_above_hull_meV_per_atom": 42, "magnetic_order": "antiferromagnetic"}, "run_times": {"this_property": ["Our DFT code, r²SCAN single point with Bader charges (12 atoms, 512 k-points, spin-polarised): 35 s on 16 vCPUs (AMD EPYC)."]}}